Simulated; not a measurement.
{"material": "amorphous Bi₅₅Al₂₃Nb₂₂ oxide", "family": "optical oxide films and glasses", "design": {"base": "Bi", "second": "Nb", "second_percent": 22, "third": "Al", "third_percent": 23, "fourth": null, "fourth_percent": 0}, "nominal_atomic_percent": {"Al": 8.46, "Bi": 20.22, "Nb": 8.09, "O": 63.24}, "method": "One cell of this glass, which learned potentials quenched from the melt and DFT then relaxed. One cell's values scatter about the glass's. Springs kept the hot anions from pairing. So fast a quench leaves more disorder than a real glass has, and the composition may really crystallise or unmix. VASP then calculated the cells in r²SCAN+rVV10 at one k-point, without spin. A cell counts as relaxed if no force is over 0.15 eV/Å. A learned potential proposes how the ions follow a strain or a field, and directions in which it slides are pinned. That can leave one cell's modulus a fifth too high. The moduli are Voigt's averages, an upper bound. Neighbours are counted within 1.32 times the cation's usual distance to its three nearest anions, and their means are over the cations. The mean bond length averages each kind of bond's median. The formation energy is from the elements' crystals and molecules, whose runs had their own cutoff and k-meshes, with no correction. The electrons' responses are plain r²SCAN's. ε∞ and the Born charges are from our DFT code, by perturbation theory on a 3×3×3 mesh, and the ions' part of κ from its r²SCAN+rVV10 forces at one k-point. For the charges and the ions' part, our DFT code first relaxed each cell's atoms and volume again, in r²SCAN+rVV10. ε∞, the other values and any relaxed structure shown are of the cells as VASP had relaxed them. The spectrum is VASP's, of independent electrons on a 2×2×2 mesh, with the empty bands raised by HSE06's shift. Tauc's line is fitted where α is 30,000 to 200,000 per cm, and no gap is given where it ends well below the cells' lowest transitions. The index is at 633 nm, from our DFT code's ε∞, with that spectrum's dispersion.", "check_against_measurements": {"summary": "Against measurements on dense films and bulk glasses of oxides and oxynitrides, this method's mean error, and its root-mean-square error in a change, were: density 1% low and 5% (45 cases); Young's modulus 18% low and 21% (29 cases); index 1% high and 3% (34 cases); dielectric constant κ 3% low and 37% (76 cases); Tauc gap 13% low and 23% (31 cases, and 1 with no value). Over amorphous materials of all sorts, they were 1% high and 2% for 50 bond lengths, and 1% high and 13% for 53 coordination numbers. No formation energy or thermal conductivity was compared. Those cases had ε∞, the Born charges and the forces from VASP, so the index and κ with our DFT code's haven't been compared with measurements.", "properties": {"density": {"bar": "met", "least_change_taken_as_resolved": "12%"}, "Young's modulus": {"bar": "missed, with an error in a change of 21% (23% among films), against a bar of 11% and 64% for predicting no change", "least_change_taken_as_resolved": "26%"}, "refractive index": {"bar": "missed, with an error in a change of 4.1% among films, against a bar of 3.5% and 19% for predicting no change", "least_change_taken_as_resolved": "7%"}, "dielectric constant κ": {"bar": "missed, with an error in a change of 37% (45% among films), against a bar of 15% and 90% for predicting no change", "least_change_taken_as_resolved": "57%"}, "Tauc gap": {"bar": "missed, with an error in a change of 23%, against a bar of 9% and 39% for predicting no change", "least_change_taken_as_resolved": "26%"}, "mean bond length": {"bar": "missed, with an error in a change of 2.7% among films, against a bar of 2% and 22% for predicting no change", "least_change_taken_as_resolved": "4%"}, "mean coordination number": {"bar": "missed, with an error in a change of 13% (15% among films), against a bar of 10% and 69% for predicting no change", "least_change_taken_as_resolved": "17%"}}}, "doubts": ["Our DFT code's relaxation rearranged it, moving an atom by 1.3 Å, so the ions' part of its κ is of a different structure from its other values."], "atoms_in_the_cell": {"Al": 8, "Bi": 20, "Nb": 8, "O": 62}, "density_g_per_cm3": 6.587, "youngs_modulus_gpa": 64.995, "mean_coordination": 5.0, "mean_bond_length_angstrom": 2.109, "formation_energy_ev_per_atom": -2.155, "static_dielectric_constant": 24.061, "refractive_index": 2.209, "tauc_gap_ev": 3.505, "bulk_modulus_gpa": 54.403, "shear_modulus_gpa": 24.981, "electronic_dielectric_constant": 4.591, "hse06_gap_between_levels_at_gamma_ev": 3.345, "failures": [], "structure_from_the_learned_potential": {"cubic_cell_side_angstrom": 11.605, "positions_angstrom": {"Al": [[1.033, 6.183, 4.697], [3.772, 0.275, 10.087], [6.865, 7.913, 10.588], [1.973, 8.584, 2.725], [9.858, 0.75, 0.228], [6.81, 9.72, 7.914], [9.63, 4.587, 4.537], [5.177, 8.635, 1.85]], "Bi": [[10.473, 6.872, 0.216], [3.231, 3.148, 11.221], [1.462, 11.408, 4.72], [4.437, 8.717, 5.288], [9.356, 7.152, 6.608], [9.577, 4.224, 8.985], [7.138, 0.881, 9.544], [2.775, 6.05, 1.249], [7.183, 2.897, 6.387], [9.405, 10.359, 5.855], [9.115, 1.463, 3.27], [9.415, 9.522, 9.589], [1.086, 9.996, 10.892], [0.148, 3.458, 6.378], [3.633, 11.559, 1.623], [1.331, 5.576, 9.439], [7.982, 7.504, 3.267], [3.871, 8.423, 8.734], [5.354, 4.915, 9.268], [5.929, 11.558, 4.332]], "Nb": [[3.778, 1.413, 7.005], [10.592, 10.129, 2.132], [4.157, 5.045, 6.077], [0.877, 8.7, 7.148], [11.509, 3.027, 1.173], [0.724, 1.479, 9.317], [8.43, 4.193, 1.248], [5.314, 3.067, 2.896]], "O": [[5.579, 1.386, 6.229], [3.314, 11.6, 5.875], [0.683, 10.4, 6.372], [7.472, 11.348, 7.822], [1.503, 6.979, 3.221], [9.613, 8.599, 1.971], [8.606, 5.983, 4.821], [2.454, 5.349, 5.351], [0.482, 7.324, 5.937], [5.159, 4.05, 4.464], [8.648, 7.691, 10.544], [6.032, 8.088, 0.476], [5.239, 9.369, 7.251], [10.642, 8.658, 7.78], [10.518, 4.582, 1.368], [5.927, 4.411, 7.09], [11.171, 11.119, 0.479], [4.313, 1.371, 3.057], [6.816, 9.409, 9.625], [9.279, 2.228, 1.197], [3.575, 5.286, 10.847], [2.42, 9.693, 4.006], [4.073, 3.759, 1.784], [3.496, 10.261, 9.619], [5.201, 10.393, 2.285], [10.878, 10.755, 3.888], [8.87, 3.701, 3.258], [6.678, 3.561, 1.624], [9.638, 8.449, 4.998], [5.803, 7.959, 3.35], [11.525, 5.031, 7.665], [11.373, 4.955, 4.604], [3.766, 5.464, 7.943], [8.24, 5.998, 1.655], [8.027, 8.847, 6.997], [2.841, 8.451, 6.755], [3.404, 8.288, 1.698], [8.505, 4.154, 10.991], [1.518, 8.443, 8.924], [10.902, 5.433, 10.195], [1.624, 3.427, 9.748], [7.933, 10.873, 4.473], [6.844, 1.65, 3.474], [11.55, 2.027, 2.683], [6.098, 6.788, 9.433], [1.639, 3.726, 0.927], [9.17, 11.44, 1.74], [8.937, 0.25, 10.444], [0.753, 9.375, 1.789], [0.115, 11.291, 9.403], [7.737, 2.603, 8.416], [3.396, 3.08, 6.407], [1.821, 1.342, 7.819], [11.203, 1.96, 11.202], [1.217, 6.659, 0.025], [2.191, 0.944, 10.604], [4.431, 1.291, 8.81], [10.886, 2.508, 8.51], [11.016, 8.724, 10.756], [4.881, 6.693, 5.699], [9.657, 3.497, 5.964], [4.684, 0.568, 11.565]]}}, "structure_relaxed_by_dft": {"cubic_cell_side_angstrom": 11.562, "positions_angstrom": {"Al": [[1.017, 6.181, 4.714], [3.784, 0.26, 10.077], [6.851, 7.915, 10.537], [1.969, 8.58, 2.699], [9.825, 0.757, 0.207], [6.807, 9.648, 7.834], [9.598, 4.555, 4.482], [5.173, 8.602, 1.848]], "Bi": [[10.43, 6.832, 0.231], [3.202, 3.091, 11.215], [1.433, 11.445, 4.688], [4.414, 8.648, 5.202], [9.479, 7.11, 6.517], [9.522, 4.191, 8.956], [7.094, 0.84, 9.45], [2.766, 6.004, 1.262], [7.153, 2.911, 6.322], [9.357, 10.342, 5.897], [9.049, 1.412, 3.275], [9.416, 9.503, 9.541], [1.129, 9.916, 10.865], [0.18, 3.443, 6.348], [3.627, 11.476, 1.643], [1.343, 5.537, 9.413], [7.973, 7.511, 3.248], [3.895, 8.347, 8.673], [5.351, 4.887, 9.282], [5.868, 11.528, 4.401]], "Nb": [[3.735, 1.404, 7.005], [10.55, 10.103, 2.104], [4.12, 5.008, 6.093], [0.903, 8.706, 7.126], [11.422, 3.044, 1.182], [0.706, 1.46, 9.3], [8.346, 4.167, 1.255], [5.265, 3.043, 2.928]], "O": [[5.571, 1.377, 6.252], [3.32, 11.55, 5.863], [0.667, 10.392, 6.338], [7.486, 11.273, 7.697], [1.538, 6.989, 3.26], [9.582, 8.555, 1.924], [8.602, 5.972, 4.759], [2.402, 5.331, 5.397], [0.379, 7.298, 5.94], [5.151, 4.027, 4.5], [8.619, 7.644, 10.463], [6.062, 8.076, 0.491], [5.235, 9.303, 7.161], [10.616, 8.663, 7.77], [10.431, 4.599, 1.422], [5.888, 4.4, 7.112], [11.136, 11.084, 0.472], [4.27, 1.337, 3.113], [6.784, 9.404, 9.558], [9.268, 2.23, 1.182], [3.564, 5.249, 10.81], [2.419, 9.763, 3.912], [3.987, 3.732, 1.843], [3.565, 10.198, 9.602], [5.225, 10.345, 2.314], [10.871, 10.788, 3.835], [8.769, 3.667, 3.249], [6.594, 3.522, 1.608], [9.635, 8.474, 4.912], [5.756, 7.887, 3.353], [11.496, 5.026, 7.641], [11.333, 4.94, 4.564], [3.723, 5.422, 7.964], [8.148, 5.977, 1.64], [8.04, 8.778, 6.942], [2.791, 8.373, 6.675], [3.401, 8.292, 1.677], [8.443, 4.106, 10.943], [1.534, 8.459, 8.901], [10.881, 5.325, 10.212], [1.65, 3.382, 9.686], [7.928, 10.908, 4.459], [6.794, 1.655, 3.499], [11.523, 2.044, 2.686], [6.013, 6.823, 9.39], [1.578, 3.79, 0.888], [9.104, 11.386, 1.706], [8.916, 0.278, 10.363], [0.738, 9.319, 1.741], [0.126, 11.223, 9.365], [7.722, 2.585, 8.365], [3.355, 3.057, 6.361], [1.806, 1.323, 7.786], [11.179, 1.96, 11.147], [1.213, 6.669, 0.038], [2.192, 0.911, 10.59], [4.407, 1.315, 8.812], [10.844, 2.473, 8.444], [10.994, 8.675, 10.712], [4.865, 6.645, 5.701], [9.626, 3.485, 5.923], [4.699, 0.589, 11.55]]}}, "run_times": ["r²SCAN response to a field in our DFT code, 8 runs (98 to 103 atoms): 32 to 40 s each on one H100.", "r²SCAN+rVV10 relaxation in our DFT code, 4 runs (98 to 103 atoms): 79 to 239 s each on 8 vCPUs (AMD EPYC, Intel Xeon).", "r²SCAN+rVV10 force constants in our DFT code, along moves proposed by the learned potential PET-MAD-S 1.6, 4 runs (98 to 103 atoms): 169 to 536 s each on 8 vCPUs (AMD EPYC, Intel Xeon)."]}